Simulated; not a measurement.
{"formula": "La4PtAg3", "space_group": "Pmm2", "property": "relaxed structure and formation energy", "method": {"name": "r²SCAN", "program": "dft", "known_error": "On alloys and other crystals with few anions or none in our tests, it missed measured formation enthalpies by 0.05 eV per atom and volumes by 1.5% on average. Its competing phases and elements may have used any of our builds. Put on one zero, their energies agreed within 0.13 meV per atom in nine of ten, but about one magnetic run in fifty ended in another state."}, "notes": ["The values with spin–orbit coupling rest on a further run, with no atom moved. All the others leave it out.", "The hull is built from a list of measured and predicted phases of these elements, in the same method. Most of those were relaxed by a learned potential and then loosely by DFT, which in a few left the potential's cell as it was.", "In our tests the cohesive energies of 22 transition metals missed by 0.4 eV per atom on average, and a compound carries its elements' errors in proportion.", "The states at the Fermi level are averaged over about 0.1 eV.", "A label such as La1 counts that element's sites, in the structure's order.", "The formation energy is relative to double hcp La, fcc Pt and fcc Ag.", "Our list of phases has no other structure of this formula, so none was compared."], "caution": "Some of these results are doubtful; see the notes after them.", "values": {"formation_energy_eV_per_atom": -0.511, "energy_above_hull_meV_per_atom": 19, "cohesive_energy_eV_per_atom": 4.26, "band_gap_eV": 0.0, "states_at_fermi_level_per_eV_per_atom": 0.88, "unenhanced_sommerfeld_coefficient_mJ_per_K2_per_mol_of_atoms": 2.07, "density_g_per_cm3": 8.0, "volume_Å3_per_atom": 27.88, "magnetic_order": "none", "formation_energy_with_spin_orbit_eV_per_atom": -0.506, "band_gap_with_spin_orbit_eV": 0.0, "states_at_fermi_level_with_spin_orbit_per_eV_per_atom": 0.86, "dimensions_of_bonding": 3, "is_polar": true, "nearest_neighbours_Å": {"La–Pt": 2.98, "Ag–Ag": 3.0, "Pt–Ag": 3.08, "La–Ag": 3.17}, "neighbours": {"La1": "1 Pt at 2.98 Å, 6 Ag (4 at 3.26 and 2 at 3.28 Å) and 8 La (4 at 3.98, 2 at 4.03 and 2 at 4.11 Å)", "La2": "7 Ag (3 at 3.20 and 4 at 3.24 Å) and 8 La (2 at 4.03, 2 at 4.11 and 4 at 4.17 Å)", "La3": "2 Pt at 3.11 Å, 5 Ag (4 at 3.19 and 1 at 3.45 Å) and 4 La (2 at 3.81 and 2 at 4.03 Å)", "La4": "3 Ag (2 at 3.17 and 1 at 3.23 Å), 4 Pt at 3.21 Å and 8 La (2 at 3.81, 4 at 3.98 and 2 at 4.03 Å)", "Pt": "7 La (1 at 2.98, 2 at 3.11 and 4 at 3.21 Å) and 2 Ag at 3.08 Å", "Ag1": "2 Pt at 3.08 Å and 7 La (2 at 3.17, 4 at 3.19 and 1 at 3.20 Å)", "Ag2 and Ag3": "2 Ag at 3.00 Å and 7 La at 3.20 to 3.45 Å"}, "lowest_mixture_of_other_formulas": [{"formula": "La2PtAg", "space_group": "P2_1/m", "share_of_atoms": 0.5, "formation_energy_eV_per_atom": -0.792, "structure_is_by_analogy": true}, {"formula": "LaAg", "space_group": "Pnma", "share_of_atoms": 0.5, "formation_energy_eV_per_atom": -0.268, "structure_is_by_analogy": true}], "energy_above_that_mixture_meV_per_atom": 19}, "structure": {"cell": {"a": 4.03, "b": 4.862, "c": 11.382}, "sites": [["La", "1a", 0, 0, 0], ["La", "1b", 0, 0.5, 0.2909], ["La", "1c", 0.5, 0, 0.5305], ["La", "1d", 0.5, 0.5, 0.7877], ["Pt", "1a", 0, 0, 0.7383], ["Ag", "1b", 0, 0.5, 0.5724], ["Ag", "1c", 0.5, 0, 0.2271], ["Ag", "1d", 0.5, 0.5, 0.0719]], "relaxed_in": "r²SCAN", "before_relaxation": {"source": "a guess, made by putting other elements into a known structure and scaling its cell", "space_group": "Pmm2", "cell": {"a": 4.156, "b": 4.719, "c": 11.435}, "sites": [["La", "1a", 0, 0, 0], ["La", "1b", 0, 0.5, 0.2786], ["La", "1c", 0.5, 0, 0.5052], ["La", "1d", 0.5, 0.5, 0.7764], ["Pt", "1a", 0, 0, 0.7191], ["Ag", "1b", 0, 0.5, 0.566], ["Ag", "1c", 0.5, 0, 0.2047], ["Ag", "1d", 0.5, 0.5, 0.0728]]}}, "notes_on_the_results": {"notes": ["DFT reaches this structure both by itself and after a learned potential has taken the relaxation's first steps. No distortion of lower symmetry was looked for, except any that an order of spins or orbitals brings, so the crystal may be unstable against one.", "In a separate calculation of its elastic constants at 0 K, a strain lowered the structure's energy, so it came out mechanically unstable. These values are for it undistorted.", "No lower state came from starting with parallel or opposed spins."]}, "run_times": {"relaxation_and_ground_state": ["The learned potential PET-MAD, first guess at the structure, which DFT may not use (8 atoms): 11 s on 4 vCPUs (AMD EPYC).", "r²SCAN single point, 18 runs (8 atoms): from 20 s (168 k-points, light settings) to 2.0 min (40 k-points, spin-polarised) on 4 vCPUs (Intel Xeon), summing to 14 min.", "r²SCAN single point, 4 runs (16 atoms, spin-polarised, light settings): from 41 s (90 k-points) to 78 s (84 k-points) on 16 vCPUs, summing to 3.8 min.", "r²SCAN relaxation, 4 runs (8 atoms): from 15 s (168 k-points, 5 steps) to 33 s (168 k-points, spin-polarised, 6 steps) on 16 vCPUs (AMD EPYC), summing to 1.7 min.", "r²SCAN single point with band energies (8 atoms, 210 k-points, bands at 197 k-points): 14 s on 16 vCPUs (AMD EPYC).", "r²SCAN single point with density of states (8 atoms, 108 k-points, 864-point k-mesh for the density of states): 15 s on 16 vCPUs (AMD EPYC).", "r²SCAN+SOC single point with density of states (8 atoms, 108 k-points, 864-point k-mesh for the density of states): 43 s on 16 vCPUs (AMD EPYC).", "Together these used 2.7 vCPU-hours."]}}